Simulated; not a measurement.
{"formula": "Y2ScSe4", "space_group": "Imma", "property": "relaxed structure and formation energy", "method": {"name": "r²SCAN+rVV10", "program": "dft"}, "notes": ["A learned potential took the relaxation's first steps, and DFT finished it. No distortion of lower symmetry was looked for, except any that an order of spins or orbitals brings, so the crystal may be unstable against one.", "The hull is built from a list of measured and predicted phases of these elements, in the same method. Most of those were relaxed by a learned potential and then loosely by DFT, which in a few left the potential's cell as it was.", "In our tests the cohesive energies of 22 transition metals missed by 0.4 eV per atom on average, and a compound carries its elements' errors in proportion.", "The states at the Fermi level are averaged over about 0.1 eV.", "A label such as Y1 counts that element's sites, in the structure's order.", "The formation energy is relative to hcp Y (ferromagnetic in r²SCAN+rVV10, unlike the real metal; the moments lower that metal by about 40 meV per Y atom), hcp Sc (ferromagnetic in r²SCAN+rVV10, unlike the real metal; the moments lower that metal by about 40 meV per Sc atom) and trigonal Se.", "Our list of phases has no other structure of this formula, so none was compared."], "structure": {"cell": {"a": 7.921, "b": 7.986, "c": 11.057}, "sites": [["Y", "4a", 0, 0, 0], ["Y", "4c", 0.25, 0.25, 0.25], ["Sc", "4d", 0.25, 0.25, 0.75], ["Se", "8h", 0, 0.0095, 0.7416], ["Se", "8i", 0.2458, 0.25, 0.5054]], "relaxed_in": "r²SCAN+rVV10", "before_relaxation": {"source": "a calculated one from the Alexandria database", "space_group": "Imma", "cell": {"a": 8.006, "b": 8.039, "c": 11.112}, "sites": [["Y", "4a", 0, 0, 0], ["Y", "4c", 0.25, 0.25, 0.25], ["Sc", "4d", 0.25, 0.25, 0.75], ["Se", "8h", 0, 0.0096, 0.7408], ["Se", "8i", 0.2465, 0.25, 0.5056]]}}, "values": {"formation_energy_eV_per_atom": -2.094, "energy_above_hull_meV_per_atom": 21, "cohesive_energy_eV_per_atom": 5.48, "band_gap_eV": 0.0, "states_at_fermi_level_per_eV_per_atom": 0.28, "unenhanced_sommerfeld_coefficient_mJ_per_K2_per_mol_of_atoms": 0.67, "density_g_per_cm3": 5.12, "volume_Å3_per_atom": 24.98, "magnetic_order": "none", "dimensions_of_bonding": 3, "is_polar": false, "nearest_neighbours_Å": {"Sc–Se": 2.7, "Y–Se": 2.82}, "neighbours": {"Y1": "6 Se (4 at 2.84 and 2 at 2.86 Å) [YSe₆ octahedron]", "Y2": "6 Se (2 at 2.82 and 4 at 2.87 Å) [YSe₆ octahedron]", "Sc": "6 Se (2 at 2.70 and 4 at 2.76 Å) [ScSe₆ octahedron]", "Se1": "2 Sc at 2.76 Å and 3 Y (1 at 2.86 and 2 at 2.87 Å)", "Se2": "1 Sc at 2.70 Å and 3 Y (1 at 2.82 and 2 at 2.84 Å)"}, "shortest_distances_of_other_pairs_Å": {"Y–Y": 3.94, "Y–Sc": 3.94, "Sc–Sc": 3.96}, "lowest_mixture_of_other_formulas": [{"formula": "Y3Se4", "space_group": "C2/m", "share_of_atoms": 0.5, "formation_energy_eV_per_atom": -2.182, "structure_is_by_analogy": true}, {"formula": "YSc2Se4", "space_group": "P2/m", "share_of_atoms": 0.5, "formation_energy_eV_per_atom": -2.048, "structure_is_from": "Alexandria"}], "energy_above_that_mixture_meV_per_atom": 21}, "notes_on_the_results": {"notes": ["Through its 6 Se, Y1 shares edges with 6 Y and 4 Sc. Through its 6 Se, Y2 shares edges with 6 Y and 2 Sc, and corners with 6 Sc. Through its 6 Se, Sc shares edges with 6 Y and 2 Sc, and corners with 6 Y.", "The relaxed crystal is itself among the listed phases, one from Alexandria.", "No lower state came from starting with parallel or opposed spins.", "Its electrons could fill whole bands, but these overlap the next by at least 1.45 eV."], "on_the_method": {"known_error": "On compounds with a large volume per atom in our tests, it missed measured formation enthalpies by 0.06 eV per atom and volumes by 1.7% on average. Its competing phases and elements may have used any of our builds. Put on one zero, their energies agreed within 0.13 meV per atom in nine of ten, but about one magnetic run in fifty ended in another state."}}, "run_times": {"relaxation_and_ground_state": ["The learned potential PET-MAD, first guess at the structure, which DFT may not use (14 atoms): 11 s on 4 vCPUs (AMD EPYC).", "r²SCAN+rVV10 single point, 3 runs (14 atoms): from 16 s (5×5×5 k-mesh, light settings) to 21 s (3×3×3 k-mesh, spin-polarised) on 4 vCPUs (AMD EPYC), summing to 53 s.", "r²SCAN+rVV10 single point, 8 runs: from 11 s (14 atoms, 5×5×5 k-mesh, spin-polarised, light settings) to 33 s (28 atoms, 64 k-points, spin-polarised, light settings) on 16 vCPUs (AMD EPYC), summing to 2.4 min.", "r²SCAN+rVV10 relaxation (14 atoms, 5×5×5 k-mesh, 5 steps): 8 s on 16 vCPUs (AMD EPYC).", "r²SCAN+rVV10 single point with band energies (14 atoms, 5×5×5 k-mesh, bands at 102 k-points): 16 s on 16 vCPUs (AMD EPYC).", "Together these used 49 vCPU-minutes."]}}